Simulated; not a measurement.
{"formula": "C8H12N6NiO6", "space_group": "P2_1/c", "property": "magnetic ground state among collinear orders", "method": {"name": "r²SCAN+rVV10", "program": "dft", "known_error": "On insulators without a U in our tests, it told rightly whether a magnet has a net moment or is an antiferromagnet in 124 of 135, missed measured ordered moments by 0.4 μB on average, and gave an order to 9 of 22 that really have none. Its competing phases and elements may have used any of our builds. Put on one zero, their energies agreed within 0.13 meV per atom in nine of ten, but about one magnetic run in fifty ended in another state."}, "notes": ["The moments are spins alone, and a site's is that within a sphere whose radius is about 0.4 of its atom's shortest bond.", "A label such as O2 counts that element's sites, in the structure's order.", "Without a U, the gap in r²SCAN+rVV10 of a compound with moments on an open d shell can be several times too narrow."], "caution": "Some of these results are doubtful; see the notes after them.", "values": {"magnetic_order": "antiferromagnetic", "kind_of_order_is_decided_in_this_method": false, "net_moment_μB_per_formula_unit": 0.0, "site_moments_μB": {"Ni": [1.67, -1.67], "O2": [0.04, -0.04], "N1": [0.03, -0.03]}, "list_of_orders": [{"order": "the ground state's order (spins opposed in all of the Ni–Ni pairs at 7.34 Å and none at 7.61 Å)", "energy_meV_per_magnetic_atom": -0.3}, {"order": "spins opposed in none of the Ni–Ni pairs at 7.34 Å and all at 7.61 Å", "energy_meV_per_magnetic_atom": -0.2}, {"order": "spins opposed in half of the Ni–Ni pairs at 7.34 Å and all at 7.61 Å", "energy_meV_per_magnetic_atom": -0.1}, {"order": "spins opposed in half of the Ni–Ni pairs at 7.34 Å and none at 7.61 Å", "energy_meV_per_magnetic_atom": -0.1}, {"order": "parallel spins", "energy_meV_per_magnetic_atom": 0}]}, "structure": {"cell": {"a": 7.614, "b": 12.512, "c": 7.662, "beta": 118.91}, "sites": [["Ni", "2a", 0, 0, 0], ["C", "4e", 0.0181, 0.2432, 0.0893], ["C", "4e", 0.2617, 0.1903, 0.0521], ["C", "4e", 0.4101, 0.6004, 0.7207], ["C", "4e", 0.4212, 0.1332, 0.5739], ["O", "4e", 0.0968, 0.5219, 0.2917], ["O", "4e", 0.2697, 0.5515, 0.7293], ["O", "4e", 0.4225, 0.6229, 0.5679], ["N", "4e", 0.1001, 0.1544, 0.0566], ["N", "4e", 0.1199, 0.1688, 0.6038], ["N", "4e", 0.2742, 0.2041, 0.5789], ["H", "4e", 0.1163, 0.7425, 0.3967], ["H", "4e", 0.1076, 0.0404, 0.7197], ["H", "4e", 0.2304, 0.5544, 0.3702], ["H", "4e", 0.3662, 0.1451, 0.0234], ["H", "4e", 0.3447, 0.0621, 0.4873], ["H", "4e", 0.4873, 0.1747, 0.4945]], "relaxed_in": "r²SCAN+rVV10", "starting_structure": "a measured one from the Crystallography Open Database"}, "ground_state": {"method": "r²SCAN+rVV10", "program": "dft", "energy_above_hull_meV_per_atom": 175}, "notes_on_the_results": {"notes": ["By their coarse meshes of k-points, the list's energies can be several meV off.", "The magnetic order is undecided, since the lowest states are too close to rank with confidence. One of them has a net moment of 2.0 μB per formula unit, and the values are for another. Spins are opposed in all of the Ni–Ni pairs at 7.34 Å and in none at 7.61 Å. The spins form alternating (010) layers, 6.3 Å apart. With its spins parallel, the net moment is 2.00 μB per formula unit, which counts the spin outside the spheres too. The spins lie 7.3 Å or more apart and hardly couple, so they would be paramagnetic at all but the lowest temperatures.", "This is the lowest state found from seven collinear starts. The list's distances and energies, per Ni, are from rougher runs with fewer k-points, on the structure relaxed from parallel spins. With the full k-points, and relaxed only where that promised a gain, this state lies 0.2 meV per Ni below parallel spins. Relaxing this order promised next to no gain, so its structure is the one to which the parallel start relaxed. The gap depends on the order: in r²SCAN+rVV10 and on the same k-points, another state, with a net moment of 2.0 μB per formula unit, has a gap that is 0.07 eV narrower. The list leaves out further states, from −0.1 up."]}}